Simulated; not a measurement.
{"formula": "KFe(SO4)2", "space_group": "C2/m", "property": "phonon spectrum", "method": {"name": "harmonic phonons by finite displacements in r²SCAN+U", "program": "The DFT code for the forces and phonopy 4.13 for the dynamical matrices, with our own scripts for the force constants, their interpolation and the sums", "known_error": "In our tests of r²SCAN on magnetic insulators, mostly with a U, the highest optical frequency at Γ, without any longitudinal shift, was typically 1% from the measured one and at worst 35% (17 crystals), and the entropy, which lacks the spins' part, up to 22% too low (4). Those tests had phonopy's usual interpolation, and not this one, which hasn't been tested against measurement. It's least sure for the softest sound waves, which it can make too stiff or too soft, and so for the displacements, above all in layers, chains or molecules."}, "notes": ["The force constants are from frozen waves at 8 distinct wavevectors, on a superlattice that is at least 9 Å across. 2 further waves were calculated apart, and the interpolation doesn't use them.", "Its magnetic state has less symmetry than its space group, as has any distortion that comes with it, which can split modes, and where it makes two kinds of one named point, the softer is listed.", "The LO–TO splitting is from Born charges and ε∞ found by perturbation theory with PBEsol+U, on the crystal as relaxed in PBEsol+U, with a U of 3.5 eV on Fe, so the longitudinal modes and the highest frequency are less sure than the rest.", "The sums over the modes are given whether or not the crystal survives to each temperature, and leave out anharmonicity, thermal expansion and the spins' part.", "An instability between the calculated wavevectors could be missed, as could a weak one to a uniform strain.", "The Debye temperature is that of a Debye spectrum with the same mean frequency, and can lie far from the usual one, which rests on the sound waves.", "Wavevectors q are in the reciprocal axes of the conventional cell.", "The remaining notes are on the crystal's structure and ground state.", "In our tests on oxides, the gap in r²SCAN with a U missed measured ones by 0.5 eV on average, and was about as often too wide as too narrow.", "r²SCAN+U can choose the wrong magnetic order, or give one to a crystal that really has none."], "caution": "Some of these results are doubtful; see the notes after them.", "structure": {"cell": {"a": 8.153, "b": 5.19, "c": 7.867, "beta": 95.31}, "sites": [["K", "2a", 0, 0, 0], ["Fe", "2c", 0, 0, 0.5], ["S", "4i", 0.372, 0, 0.7025], ["O", "4i", 0.2398, 0, 0.5605], ["O", "4i", 0.3128, 0, 0.8702], ["O", "8j", 0.0232, 0.2676, 0.317]], "relaxed_in": "r²SCAN+U (U = 2.5 eV on Fe)", "starting_structure": "a measured one from the Crystallography Open Database"}, "values": {"has_imaginary_modes": null, "highest_frequency_cm-1": 1282, "optical_frequencies_at_gamma_cm-1": [65, 81, 81, 110, 138, 139, 162, 164, 173, 197, 228, 245, 251, 305, 363, 432, 436, 462, 473, 573, 584, 597, 606, 658, 664, 1001, 1006, 1010, 1016, 1056, 1058, 1214, 1280], "frequencies_at_zone_boundary_cm-1": {"q = (1, 0, 1/2)": [10, 86, 90, 98, 103, 108, 139, 140, 141, 159, 189, 206, 222, 233, 252, 252, 259, 345, 428, 445, 448, 490, 575, 591, 593, 607, 656, 675, 1009, 1014, 1017, 1017, 1079, 1176, 1229, 1247], "q = (0, 0, 1/2)": [36, 36, 41, 64, 72, 92, 106, 127, 153, 162, 165, 181, 197, 227, 248, 254, 305, 388, 434, 435, 462, 473, 576, 585, 597, 606, 658, 676, 1001, 1008, 1010, 1016, 1058, 1064, 1281, 1282], "q = (1/2, 1/2, 0)": [43, 73, 89, 102, 114, 120, 130, 146, 171, 172, 196, 212, 220, 235, 239, 265, 267, 357, 425, 426, 468, 484, 569, 588, 607, 613, 653, 667, 1000, 1003, 1034, 1036, 1056, 1188, 1232, 1239], "q = (1/2, 1/2, 1/2)": [52, 78, 90, 99, 124, 127, 129, 142, 168, 170, 186, 211, 220, 235, 240, 266, 266, 353, 425, 426, 470, 482, 568, 588, 603, 616, 657, 665, 1001, 1002, 1035, 1040, 1055, 1177, 1234, 1242], "q = (1, 0, 0)": [60, 66, 67, 98, 108, 112, 120, 149, 154, 156, 189, 206, 220, 234, 252, 253, 259, 344, 432, 439, 448, 490, 576, 590, 593, 608, 661, 671, 1009, 1014, 1017, 1018, 1077, 1184, 1233, 1241]}, "dispersion_cm-1": {"(ζ, 0, 0)": {"ζ = 0": [0, 0, 0, 65, 81, 85, 110, 139, 139, 162, 164, 174, 197, 228, 251, 305, 314, 378, 436, 439, 462, 473, 584, 584, 597, 606, 658, 664, 1001, 1009, 1016, 1017, 1058, 1182, 1217, 1280], "ζ = 1/2*": [47, 54, 68, 83, 90, 98, 124, 130, 150, 166, 170, 197, 199, 228, 255, 262, 311, 349, 432, 442, 452, 484, 576, 590, 592, 609, 659, 674, 1002, 1014, 1016, 1023, 1063, 1185, 1223, 1262], "ζ = 1": [60, 66, 67, 98, 108, 112, 120, 149, 154, 156, 189, 206, 220, 234, 252, 253, 259, 344, 432, 439, 448, 490, 576, 590, 593, 608, 661, 671, 1009, 1014, 1017, 1018, 1077, 1184, 1233, 1241]}, "(0, ζ, 0)": {"ζ = 0": [0, 0, 0, 65, 81, 87, 110, 138, 139, 162, 164, 173, 207, 228, 245, 305, 338, 363, 432, 436, 473, 475, 573, 584, 597, 608, 658, 664, 1001, 1006, 1016, 1056, 1058, 1158, 1214, 1280], "ζ = 1/2*": [50, 87, 89, 100, 118, 131, 148, 150, 161, 164, 180, 203, 210, 225, 256, 267, 308, 329, 425, 426, 465, 485, 565, 586, 608, 611, 658, 662, 996, 1007, 1036, 1053, 1059, 1172, 1226, 1244], "ζ = 1": [60, 66, 67, 98, 108, 112, 120, 149, 154, 156, 189, 206, 220, 234, 252, 253, 259, 344, 432, 439, 448, 490, 576, 590, 593, 608, 661, 671, 1009, 1014, 1017, 1018, 1077, 1184, 1233, 1241]}, "(0, 0, ζ)": {"ζ = 0": [0, 0, 0, 65, 81, 81, 110, 139, 155, 162, 164, 186, 197, 228, 247, 251, 305, 385, 433, 436, 462, 473, 575, 584, 597, 606, 658, 674, 1001, 1008, 1009, 1016, 1058, 1063, 1276, 1280], "ζ = 1/4*": [24, 26, 42, 51, 77, 89, 108, 135, 154, 163, 163, 184, 197, 227, 248, 253, 305, 387, 434, 436, 462, 473, 575, 585, 597, 606, 658, 675, 1001, 1008, 1010, 1016, 1058, 1063, 1278, 1281], "ζ = 1/2": [36, 36, 41, 64, 72, 92, 106, 127, 153, 162, 165, 181, 197, 227, 248, 254, 305, 388, 434, 435, 462, 473, 576, 585, 597, 606, 658, 676, 1001, 1008, 1010, 1016, 1058, 1064, 1281, 1282]}}, "density_of_states": {"bin_width_cm-1": 100, "percent_of_modes": [12, 21, 14, 4, 11, 7, 10, 0, 0, 1, 13, 3, 6]}, "mean_frequency_cm-1": 482, "mean_frequency_by_element_cm-1": {"K": 107, "Fe": 244, "S": 683, "O": 509}, "debye_temperature_of_the_mean_frequency_K": 925, "widest_gap_cm-1": 318, "branch_groups": [{"branches": 18, "range_cm-1": [0, 391], "kinetic_energy_percent": {"O": 57, "K": 17, "Fe": 16, "S": 11}}, {"branches": 4, "range_cm-1": [424, 490], "kinetic_energy_percent": {"O": 98}}, {"branches": 4, "range_cm-1": [564, 616], "kinetic_energy_percent": {"O": 73, "S": 26}}, {"branches": 2, "range_cm-1": [653, 678], "kinetic_energy_percent": {"O": 74, "S": 24}}, {"branches": 6, "range_cm-1": [996, 1189], "kinetic_energy_percent": {"O": 72, "S": 28}}, {"branches": 2, "range_cm-1": [1214, 1282], "kinetic_energy_percent": {"O": 57, "S": 43}}], "zero_point_energy_meV_per_atom": 89.7, "vibrational_free_energy_meV_per_atom": {"50 K": 89, "100 K": 87, "200 K": 77, "298 K": 61, "600 K": -21, "1000 K": -181}, "vibrational_entropy_J_per_K_mol_atoms": {"50 K": 1.9, "100 K": 5.9, "200 K": 13.2, "298 K": 19.1, "600 K": 32.5, "1000 K": 44.0}, "isochoric_heat_capacity_J_per_K_mol_atoms": {"50 K": 3.7, "100 K": 8.0, "200 K": 13.2, "298 K": 16.5, "600 K": 21.5, "1000 K": 23.5}, "isochoric_specific_heat_at_298_K_J_per_g_K": 0.688, "mean_on_site_force_constant_N_per_m": {"K": 31, "Fe": 254, "S": 1216, "O": 367}, "rms_displacement_along_one_axis_at_298_K_Å": null, "rms_displacement_along_one_axis_at_0_K_Å": null, "rms_displacement_by_axis_at_298_K_Å": null}, "measured": ["Measured: highest zone-centre phonon 1249 cm⁻¹ (powder, FTIR absorption in a KBr pellet)."], "ground_state": {"method": "r²SCAN+U", "program": "dft", "energy_above_hull_meV_per_atom": 0, "magnetic_order": "antiferromagnetic"}, "notes_on_the_results": {"notes": ["For the interpolation, each force constant, apart from the dipoles' part, which is summed by Ewald's method, is shared among its pair's periodic images, with weights that fall as the seventh power of their distance, and the shares are then adjusted to meet Born and Huang's conditions of rotational invariance and zero stress. That leaves the modes at the superlattice's own wavevectors as they were calculated.", "Calculated apart, the lowest mode is 30 cm⁻¹ at q = (1/2, 0, −1/4), where the interpolation gives 38, and 47 cm⁻¹ at q = (2/5, 0, 1/5), where the interpolation gives 49.", "The mode of 10 cm⁻¹ at q = (1, 0, 1/2) is within the calculation's noise of zero, and so might be imaginary.", "The optical frequencies at Γ are without the shift of the longitudinal modes, which takes none above the highest.", "The zone's boundary is listed only where a wave doubles the cell. The softest mode there has 65% of its kinetic energy on O and 33% on K.", "A mode at Γ or on the zone's boundary is too soft, beside the calculation's noise, to be sure of its frequency or that it's real, so the displacements are unsettled and may be far off, and the sums at 50 to 200 K are less sure than the rest.", "The forces are those of its calculated antiferromagnetic order at 0 K.", "The dispersion's lines are in the reciprocal axes of the conventional cell, and run from Γ up to the wave that doubles the primitive cell. A point with * is interpolated, which is least sure for the lowest branches, and can make a real mode imaginary, or an imaginary one real. At ζ = 0 the longitudinal modes have their shift for that direction. On a superlattice under 10 Å across, a low mode with * can be off by half or more, as one was in our test of HfVGe. The moments make some equivalent directions unlike. Each line is only one of those, and its indices don't say which."]}, "run_times": {"this_property": ["r²SCAN+U single point, 216 runs (spin-polarised): from 13 s (24 atoms, 48 k-points) to 2.4 min (120 atoms, 12 k-points) on 16 vCPUs, summing to 2.8 h.", "PBEsol+U single point, 2 runs (24 atoms, spin-polarised): 8 s (32 k-points) and 16 s (120 k-points) on 16 vCPUs (AMD EPYC).", "PBEsol+U relaxation (24 atoms, 32 k-points, spin-polarised, 7 steps): 15 s on 16 vCPUs (AMD EPYC).", "PBEsol+U single point with band energies, 2 runs (24 atoms, 120 k-points, spin-polarised): 36 s (bands at 132 k-points) and 36 s (bands at 77 k-points) on 16 vCPUs (AMD EPYC).", "PBEsol+U DFPT permittivity and Born charges with their ground state (24 atoms, 48 k-points, further k-points of its own for the field's response, spin-polarised): 95 s on 16 vCPUs (AMD EPYC).", "phonopy, phonon spectrum and thermal properties from given force constants (12 atoms): 6 s on 4 vCPUs (AMD EPYC).", "phonopy, phonon spectrum and thermal properties from given force constants (12 atoms): 32 s on 1 vCPU (Intel Xeon).", "phonopy, phonon density of states from given force constants (12 atoms): 13 s on 1 vCPU (Intel Xeon).", "phonopy, phonon dispersion from given force constants (12 atoms): 1 s on 1 vCPU (Intel Xeon).", "Together these used 45 vCPU-hours."]}}